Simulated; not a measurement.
{"material": "amorphous SiO₂/largely crystalline HfO₂ with an oxide layer of 50% Al and 50% Dy", "family": "dipole layers between amorphous silica and largely crystalline hafnia", "design": {"dopant": "Al", "codopant": "Dy", "share": 50}, "added_cations_1e14_per_cm2": {"Al": 3.63, "Dy": 3.63}, "method": "Learned potentials made this structure. NEP89 quenched the two films, and PET-MAD relaxed them, and then, with every mass set to 25 u, melted the middle of the stack at 5000 K, held it at 3200 K for 4.5 ps, cooled it to 1400 K in 9 ps and then to 100 K, and relaxed it. r²SCAN in our DFT code at 500 eV (PAW, Γ point, dipole correction) then relaxed it for up to 12 steps, towards 0.12 eV/Å. Atoms tagged 0 stayed where the potentials put them, and those tagged 2 moved as one body. The undoped stacks' and crystalline oxides' values were calculated beforehand in our DFT code, with the same PAW files. A threshold shift is the vacuum step of a blank, which is the same stack with a layer of HfO₂, less this stack's. The learned potential is poor for open 4f shells, so it melted Y in place of Dy, and only the DFT relaxation tells the two apart. There Dy is trivalent, with its 4f electrons held in the core, so their levels are left out of the gap.", "check_against_measurements": "This method missed its check: for six elements, differences between mean shifts were 0.32 V off, where 0.25 was allowed and predicting no change gives 0.44. That supports a large change's direction, and not its size. The other quantities are unchecked. Measured with Al alone, in other stacks: +40 mV for each 10¹⁴/cm² (Suarez-Segovia et al., IEEE Electron Device Letters), and +0.12 V for 0.56 nm of its oxide (Zheng et al., IEEE Transactions on Electron Devices, 2022). Measured with Dy alone, in other stacks: about −0.25 V from a 1 nm cap, of which an unknown share reached the interface (Van Elshocht et al., Journal of Vacuum Science and Technology B 27, 209, 2009).", "limits": "There is no silicon channel, gate metal or fixed charge, and the layer was put at the interface by hand. The potentials have no explicit long-range electrostatics. PET-MAD's energies favour large dipoles more than r²SCAN's do, so it probably exaggerates differences between layers. The slab's free faces can set its gap. The melt's height is fixed by an assumed volume for each oxide, which the added thickness mostly repeats.", "note": "This is one small glass. Its step scatters from glass to glass by 0.6 to 1.2 V, depending on the layer, so only the mean of many is a prediction. A state's shares are as our DFT code divides it among the atoms, and another division would give other shares.", "caution": "Some of these results are doubtful; see the notes after them.", "zero_of_the_shifts": "The blank only adds HfO₂ to HfO₂, which should shift nothing, yet its vacuum step lies 0.26 ± 0.05 V from that of the stack with no layer, for an unknown cause. So the zero of these shifts is unsure by about that much, and those from the blank were mostly more negative than the measured ones. This layer's mean shift is negative from the blank and positive from the stack with no layer, so the calculation doesn't show which way it moves a threshold.", "threshold_shift_of_all_cells_V": {"mean": -0.203, "standard_error": 0.077, "cells": 127, "mean_from_the_stack_with_no_layer": 0.067}, "r2SCAN": {"vacuum_step_hafnia_less_silica_eV": 0.414, "slab_gap_eV": 3.487, "highest_filled_state_shares": {"Si": 0.0, "O": 0.95, "Hf": 0.05, "Al": 0.0, "Dy": 0.0}, "lowest_empty_state_shares": {"Si": 0.15, "O": 0.64, "Hf": 0.01, "Al": 0.01, "Dy": 0.19}, "threshold_shift_V": -2.019, "largest_force_left_eV_per_angstrom": 0.098, "dopants": {"Al": {"effective_coordination_number": 3.95, "oxygen_bond_angstrom": 1.757, "share_of_its_oxygens_on_Si": 0.62, "share_of_its_oxygens_on_Hf": 0.38}, "Dy": {"effective_coordination_number": 4.45, "oxygen_bond_angstrom": 2.191, "share_of_its_oxygens_on_Si": 0.68, "share_of_its_oxygens_on_Hf": 0.37}}, "Si_O_Si_bridges": 39, "oxygens_on_one_Si": 18, "O_O_bonds": 0}, "structure_from_the_learned_potentials": {"cell_angstrom": [10.5, 10.5, 29.0], "elements": "Si Si O O Si O O Si O Si Si Si O O O O Si Si O O O O Si O O O O O Si O Si O O O O O Si O Si O Si O O O O O O O O O Si O Si Si Si Si O Si O O O O O Si Si O O O O O O Si O Hf O Hf O O O O O O O O O Hf O Hf Hf O O O O O O Hf Hf O Hf Hf O O O O O O Hf Hf O Hf Hf Hf O O Hf O Hf O O Hf O Hf O O Hf Hf O Hf O O O O O O Hf O O O O Hf O Hf O O Al Al O O O O O Al O Dy O O O Dy Dy O O O Dy Al", "tags": "01100001000110100010110101011010010101101011100000010111000111101101010122212111112121121221121211112112222111212221222222221211222111221122111111111111111111111111", "positions_angstrom": [[4.136, 7.156, 6.379], [5.666, 9.702, 13.627], [7.269, 1.897, 10.588], [8.192, 3.64, 8.697], [0.783, 10.255, 6.031], [3.46, 0.611, 9.063], [5.888, 6.121, 8.598], [6.205, 6.871, 14.22], [10.328, 5.417, 7.976], [1.398, 2.364, 6.524], [1.23, 7.497, 5.95], [8.032, 5.481, 12.469], [7.714, 9.102, 10.55], [1.045, 3.868, 6.1], [2.665, 2.73, 10.252], [9.166, 0.664, 8.896], [3.33, 0.616, 7.456], [4.938, 7.411, 8.994], [7.398, 6.96, 15.317], [4.761, 0.127, 6.916], [7.71, 2.119, 13.987], [9.097, 5.425, 13.665], [5.347, 4.935, 7.575], [4.066, 9.561, 14.041], [4.253, 4.158, 8.485], [5.856, 0.268, 12.433], [7.31, 9.97, 7.132], [1.392, 6.762, 9.93], [8.873, 8.036, 10.745], [4.71, 5.647, 6.26], [8.277, 3.117, 10.257], [0.608, 2.029, 7.905], [0.932, 1.259, 5.395], [1.036, 0.706, 10.142], [3.703, 7.352, 7.938], [3.194, 5.246, 10.825], [5.804, 9.42, 7.2], [5.035, 3.374, 10.991], [2.021, 5.48, 15.978], [8.168, 1.87, 6.75], [10.451, 1.57, 9.328], [9.794, 10.191, 6.627], [7.478, 8.578, 17.878], [3.211, 0.231, 11.556], [2.521, 7.754, 12.15], [0.265, 6.257, 5.507], [1.03, 7.616, 7.579], [5.348, 8.243, 6.132], [2.071, 10.156, 7.049], [5.714, 8.797, 8.704], [7.937, 3.423, 7.124], [9.86, 2.701, 10.323], [8.584, 0.428, 7.374], [10.277, 9.302, 13.058], [3.826, 3.908, 10.116], [2.751, 6.815, 10.856], [6.418, 3.913, 6.947], [10.377, 4.962, 6.414], [2.784, 7.264, 5.522], [6.53, 5.59, 13.214], [4.873, 6.87, 15.19], [7.946, 4.156, 11.504], [9.064, 10.39, 13.232], [0.256, 6.779, 8.744], [2.591, 1.105, 10.363], [8.271, 6.746, 11.522], [2.973, 2.084, 6.826], [9.441, 7.507, 9.312], [0.846, 8.879, 5.18], [1.262, 5.068, 17.374], [8.918, 4.305, 6.169], [8.15, 0.653, 14.324], [3.535, 0.309, 23.756], [10.155, 7.306, 22.293], [6.021, 2.057, 21.993], [8.234, 5.209, 19.843], [6.018, 5.556, 22.0], [4.617, 7.347, 20.193], [4.92, 2.058, 14.571], [7.088, 5.74, 18.082], [3.38, 4.585, 15.882], [10.099, 10.407, 20.148], [0.77, 9.055, 22.0], [4.21, 7.532, 10.396], [0.767, 5.558, 22.006], [0.436, 7.041, 18.22], [1.743, 2.035, 18.229], [2.242, 2.058, 23.385], [6.044, 7.383, 18.668], [8.783, 3.806, 23.761], [8.744, 2.062, 21.797], [7.461, 0.17, 19.644], [9.931, 3.932, 20.195], [3.497, 2.064, 21.801], [9.964, 8.142, 14.162], [10.154, 3.807, 22.29], [3.226, 2.148, 19.668], [2.188, 7.236, 19.302], [8.228, 5.326, 16.534], [0.739, 0.257, 18.586], [6.02, 9.056, 21.997], [9.759, 6.72, 16.231], [6.98, 1.792, 17.269], [3.495, 9.055, 21.804], [3.533, 3.806, 23.759], [8.741, 5.556, 21.804], [2.241, 5.556, 23.389], [3.334, 9.075, 19.558], [10.023, 7.342, 19.998], [8.611, 9.024, 19.673], [2.24, 9.055, 23.388], [5.408, 2.618, 16.32], [8.783, 0.309, 23.751], [8.782, 7.307, 23.763], [7.49, 9.055, 23.385], [7.384, 7.268, 20.135], [10.158, 0.307, 22.284], [6.342, 3.805, 23.81], [3.492, 5.556, 21.803], [7.492, 2.058, 23.381], [3.532, 7.306, 23.758], [4.908, 0.307, 22.286], [6.344, 0.309, 23.81], [1.092, 3.805, 23.816], [0.354, 3.573, 18.496], [7.49, 5.555, 23.388], [6.152, 4.454, 16.036], [6.392, 1.743, 19.395], [1.095, 0.308, 23.811], [1.092, 7.309, 23.82], [6.342, 7.307, 23.813], [9.528, 5.405, 18.274], [4.76, 0.565, 20.122], [2.237, 0.272, 19.988], [4.904, 3.806, 22.285], [8.744, 9.053, 21.802], [4.522, 5.97, 18.003], [4.564, 3.801, 20.182], [0.77, 2.058, 21.997], [4.904, 7.304, 22.287], [9.068, 3.571, 16.419], [3.429, 5.504, 19.71], [4.679, 8.828, 18.014], [4.566, 2.186, 18.086], [8.689, 1.929, 16.839], [4.764, 5.515, 16.337], [9.826, 1.74, 18.119], [10.118, 8.657, 11.583], [7.271, 3.505, 19.704], [1.176, 5.458, 14.622], [8.97, 0.54, 15.746], [10.26, 6.431, 14.499], [6.103, 8.173, 13.253], [5.987, 2.612, 12.744], [2.209, 9.541, 17.775], [10.089, 8.966, 17.888], [6.845, 10.117, 14.733], [8.648, 8.735, 16.115], [3.468, 8.727, 16.215], [1.231, 9.887, 13.375], [2.072, 4.022, 19.656], [2.186, 7.082, 16.366], [6.29, 0.022, 10.365], [2.757, 9.438, 12.684]]}, "structure_after_r2SCAN": {"cell_angstrom": [10.5, 10.5, 29.0], "elements": "Si Si O O Si O O Si O Si Si Si O O O O Si Si O O O O Si O O O O O Si O Si O O O O O Si O Si O Si O O O O O O O O O Si O Si Si Si Si O Si O O O O O Si Si O O O O O O Si O Hf O Hf O O O O O O O O O Hf O Hf Hf O O O O O O Hf Hf O Hf Hf O O O O O O Hf Hf O Hf Hf Hf O O Hf O Hf O O Hf O Hf O O Hf Hf O Hf O O O O O O Hf O O O O Hf O Hf O O Al Al O O O O O Al O Dy O O O Dy Dy O O O Dy Al", "tags": "01100001000110100010110101011010010101101011100000010111000111101101010122212111112121121221121211112112222111212221222222221211222111221122111111111111111111111111", "positions_angstrom": [[4.136, 7.156, 6.379], [5.666, 9.649, 13.535], [7.296, 1.875, 10.554], [8.192, 3.64, 8.697], [0.783, 10.255, 6.031], [3.46, 0.611, 9.063], [5.888, 6.121, 8.598], [6.173, 6.813, 14.091], [10.328, 5.417, 7.976], [1.398, 2.364, 6.524], [1.23, 7.497, 5.95], [8.008, 5.456, 12.394], [7.724, 9.095, 10.507], [1.045, 3.868, 6.1], [2.657, 2.719, 10.238], [9.166, 0.664, 8.896], [3.33, 0.616, 7.456], [4.938, 7.411, 8.994], [7.376, 6.886, 15.165], [4.761, 0.127, 6.916], [7.762, 2.007, 13.805], [9.045, 5.338, 13.603], [5.347, 4.935, 7.575], [4.078, 9.504, 13.963], [4.253, 4.158, 8.485], [5.84, 0.22, 12.342], [7.31, 9.97, 7.132], [1.394, 6.72, 9.916], [8.878, 8.027, 10.698], [4.71, 5.647, 6.26], [8.295, 3.096, 10.239], [0.608, 2.029, 7.905], [0.932, 1.259, 5.395], [1.041, 0.682, 10.125], [3.703, 7.352, 7.938], [3.215, 5.225, 10.816], [5.804, 9.42, 7.2], [5.052, 3.318, 10.938], [2.014, 5.296, 15.77], [8.168, 1.87, 6.75], [10.46, 1.557, 9.328], [9.794, 10.191, 6.627], [7.428, 8.399, 17.711], [3.213, 0.215, 11.538], [2.515, 7.716, 12.14], [0.265, 6.257, 5.507], [1.03, 7.616, 7.579], [5.348, 8.243, 6.132], [2.071, 10.156, 7.049], [5.714, 8.797, 8.704], [7.937, 3.423, 7.124], [9.879, 2.695, 10.311], [8.584, 0.428, 7.374], [10.318, 9.223, 12.969], [3.83, 3.883, 10.111], [2.752, 6.784, 10.85], [6.418, 3.913, 6.947], [10.377, 4.962, 6.414], [2.784, 7.264, 5.522], [6.487, 5.546, 13.07], [4.843, 6.752, 15.043], [7.947, 4.149, 11.431], [9.08, 10.278, 13.103], [0.256, 6.779, 8.744], [2.592, 1.098, 10.364], [8.291, 6.736, 11.479], [2.973, 2.084, 6.826], [9.423, 7.495, 9.258], [0.846, 8.879, 5.18], [1.243, 4.85, 17.137], [8.918, 4.305, 6.169], [8.181, 0.548, 14.195], [3.483, 0.076, 23.571], [10.103, 7.074, 22.108], [5.969, 1.824, 21.807], [8.228, 5.026, 19.643], [5.966, 5.324, 21.815], [4.574, 7.116, 20.003], [4.95, 1.853, 14.483], [7.093, 5.57, 17.865], [3.383, 4.415, 15.654], [10.05, 10.188, 19.969], [0.717, 8.822, 21.815], [4.198, 7.524, 10.385], [0.715, 5.325, 21.821], [0.398, 6.84, 18.038], [1.728, 1.805, 18.052], [2.19, 1.825, 23.199], [6.016, 7.172, 18.485], [8.731, 3.573, 23.576], [8.692, 1.83, 21.612], [7.419, -0.022, 19.474], [9.906, 3.741, 20.001], [3.445, 1.831, 21.615], [10.014, 8.031, 14.028], [10.102, 3.574, 22.104], [3.188, 1.907, 19.494], [2.148, 6.983, 19.111], [8.227, 5.155, 16.321], [0.696, 0.052, 18.429], [5.967, 8.823, 21.812], [9.755, 6.587, 16.07], [6.961, 1.646, 17.135], [3.443, 8.822, 21.619], [3.481, 3.574, 23.574], [8.689, 5.323, 21.619], [2.189, 5.323, 23.204], [3.283, 8.831, 19.389], [9.957, 7.097, 19.8], [8.556, 8.823, 19.506], [2.188, 8.822, 23.203], [5.39, 2.48, 16.221], [8.731, 0.077, 23.566], [8.73, 7.074, 23.578], [7.438, 8.822, 23.2], [7.327, 7.064, 19.962], [10.106, 0.074, 22.099], [6.29, 3.573, 23.625], [3.44, 5.323, 21.618], [7.44, 1.825, 23.196], [3.48, 7.073, 23.572], [4.855, 0.075, 22.101], [6.292, 0.076, 23.625], [1.04, 3.572, 23.631], [0.355, 3.385, 18.322], [7.438, 5.323, 23.202], [6.144, 4.304, 15.803], [6.362, 1.559, 19.281], [1.042, 0.075, 23.626], [1.04, 7.076, 23.635], [6.29, 7.074, 23.628], [9.519, 5.178, 18.056], [4.72, 0.344, 19.938], [2.192, 0.033, 19.813], [4.852, 3.574, 22.1], [8.692, 8.82, 21.617], [4.512, 5.728, 17.816], [4.536, 3.558, 19.991], [0.718, 1.826, 21.812], [4.852, 7.072, 22.102], [9.007, 3.385, 16.194], [3.419, 5.268, 19.533], [4.622, 8.602, 17.841], [4.525, 1.955, 17.922], [8.663, 1.777, 16.713], [4.752, 5.354, 16.135], [9.808, 1.579, 17.971], [10.173, 8.619, 11.473], [7.241, 3.344, 19.503], [1.173, 5.314, 14.407], [8.983, 0.408, 15.616], [10.28, 6.323, 14.362], [6.066, 8.119, 13.128], [5.985, 2.558, 12.725], [2.139, 9.299, 17.612], [10.044, 8.77, 17.724], [6.869, 10.029, 14.606], [8.628, 8.607, 15.985], [3.426, 8.576, 16.062], [1.245, 9.845, 13.324], [2.053, 3.808, 19.452], [2.199, 6.885, 16.17], [6.311, 0.033, 10.31], [2.772, 9.412, 12.647]]}, "notes_on_the_results": {"known_limit": "Where our DFT code holds a lanthanide's 4f shell in the core, it uses pslibrary's PAW files with an added f projector. That projector was set by agreement with VASP, so a repeat in VASP isn't wholly independent. "}, "run_times": ["melt and quench of 2 cells with the learned potential PET-MAD, 64 runs (164 atoms): 2,225 to 6,183 s each on 4 vCPUs (AMD EPYC, Intel Xeon).", "r²SCAN relaxation in our DFT code, 128 runs (164 atoms): 113 to 864 s each on 16 vCPUs (AMD EPYC, Intel Xeon).", "HSE06 single point in our DFT code, 4 runs (164 atoms): 510 to 821 s each on 16 vCPUs (AMD EPYC, Intel Xeon)."]}